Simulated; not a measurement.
{"defect": "a dangling bond on C, backed by three Si", "passivant": "H", "place": "1.0 Å into the 4H-SiC from interface 2, the C face, (000-1), of 4H-SiC under nitrided SiO₂", "stack": "nitrided SiO₂ on the polar faces of 4H-SiC", "series": ["one dangling bond's passivants (at H184, a dangling bond on C, backed by three Si) in a stack of nitrided SiO₂ on the polar faces of 4H-SiC, by the passivant", "H on the dangling bonds in a stack of nitrided SiO₂ on the polar faces of 4H-SiC"], "model": "The clean cell has 283 atoms and is 11.1 × 11.1 Å in the plane. It repeats 15 Å of 4H-SiC and 12 Å of amorphous SiO₂, with no vacuum. In the plane the 4H-SiC has r²SCAN's lattice constant (a = 3.078 Å). The film is one small, fully bonded network of about 2.3 g/cm³, which stands in for the glass. It has five N atoms near interface 1, but its band edges and permittivity are taken as the pure oxide's. Interface 1 has six Si–O and five Si–N bonds to the film, with one C adatom on three Si. Interface 2 has three C–Si and three C–O bonds to the film, with eight threefold N atoms in place of C. The cell is one of 48 networks that were annealed by switching bonds under a model of springs, with three H atoms on chosen sorts of site. The learned potential PET-MAD relaxed the lowest, and r²SCAN chose among eight for a low energy, a clean gap, a small field in the channel and a usual density. The cell was aged until 47 anneals and pushes with PET-MAD proposed nothing that r²SCAN put 0.01 eV lower. r²SCAN then relaxed its atoms and its period. A real interface has many local structures, and this is only one.", "method": "Plane-wave PAW DFT in our DFT code, with waves that fade out about a cutoff of 510 eV and end at 561, the one k-point (¼, ¼, ¼) and 0.01 eV of Gaussian smearing. The meta-GGA r²SCAN and the screened hybrid HSE06 each relaxed all the atoms, at a fixed lattice. The learned potential PET-MAD, which knows no charge, relaxed 12 starts of the bare defect and 13 with the passivant, and proposed their forms. Rough neutral single points, and then the relaxed states' orbitals, suggested which charges could be stable with the Fermi level between about -1.6 and 4.7 eV on HSE06's scale below. No charge past ±4 was tried, nor past ±2 in a cell that differs from the clean one only by an O atom or an added H. r²SCAN relaxed the likeliest forms, and any that were built by rule, with the charge +1, 0 or −1 when bare and +2 or 0 with the passivant. In each charge that the passivated one held, it also relaxed any new form among the lowest two that another learned potential found from those forms and 32 or more distortions. HSE06 relaxed the lowest of them, and further starts. Each charge's lowest state was then solved again with a free spin and a search for lower electronic states. A charge counts only if it stays at the defect, and its periodic images are removed by this study's own solution of Komsa and Pasquarello's model for layered dielectrics. The single points are only of the charges that HSE06 holds. So small a cell can't show a shallow level. A layer's band edges are calculated apart, in the same functional on a k-mesh, and lined up by the potential at its inner atoms. They are the bulk material's, and lack a thin layer's confinement, though a monolayer's are those of the lone sheet. A crystal's have r²SCAN's shift from spin–orbit coupling, which nothing else has, and a glass's lie in the tails of its bands. No energy has vibrations or temperature.", "known_errors": "Against 10 measured activation energies of H₂'s reaction with dangling bonds and of the H's loss, with zero-point terms, HSE06 was 0.35 eV off on average (16% of their size). That missed our marks, but beat predicting no change between like cases. The others' mean misses were: HISS 0.36 eV (17%), r²SCAN 0.39 eV (18%). At the Si and Ge of a channel, its barriers counted from H₂ in the gas were on average 0.33 eV too low (21%), and its energies to free an H atom 0.48 eV too high (18%). Some of the measured barriers count from H₂ dissolved in the oxide, which could move that first error by 0.1 eV (6%) either way. Those are all in Si, SiGe, SiC or SiO₂, and no other material's, passivant's or step's energy was checked. r²SCAN's anharmonic X–H stretches were on average 2.6% from 12 measured ones, some of them on free surfaces. That failed our check, as it did no better between like cases than predicting no change. Against 10 measured levels of dangling bonds at Si and SiC under SiO₂, HSE06 was 0.58 eV off on average (28% of the gap). That failed our check, as it did no better between like cases than predicting no change. On Si its +1/0 levels were on average 0.31 eV too low (28%), and its 0/−1 levels 0.13 eV too high (12%). On SiC those of a C adatom over a second-layer C, which may not be the measured centre, were 2.01 eV too high (62%). On the hollow site, which was tried afterwards, its +1/0 level was 0.43 eV too low (13%), and its 0/−1 level 0.92 eV too high (28%). Against 46 measured levels of main-group defects in bulk crystals, placed in the middle of such stacks' channels, HSE06 gave a value for 43, and was 0.13 eV off on average (7% of the gap). That missed our marks, but beat predicting no change between like cases. Against 24 measured levels of transition metals placed likewise, HSE06 was 0.18 eV off on average (13% of the gap). That passed our check. Against 9 measured levels in insulators, which are less surely assigned, HSE06 gave a value for 7, and was 0.54 eV off on average (8% of the insulator's calculated gap), mostly too low. That missed our marks, but beat predicting no change between like cases. Against 36 measured valence offsets at insulators, HSE06 was 0.73 eV off on average (36% of their size), mostly too low. That missed our marks, but beat predicting no change between like cases. HSE06's isotropic hyperfine couplings were a median of 22% from 9 measured ones. That missed our marks, but beat predicting no change between like cases. A 4×4 k-mesh moved r²SCAN's formation energies of seven defects by up to 0.03 eV (about 1%) in a stack on Si that is 12 Å wide, and a Si vacancy's by 0.18 eV (about 5%) in one of 11 Å. The search for forms had one round unless the method says two, and it can miss a lower one, above all in a glass. After one round, a harder search put some charge over 0.1 eV lower in r²SCAN in 18 of 70 random defects, by 0.55 eV on average (19% of those formation energies) and up to 1.3. After two, a third round did so in 8 of 50 others, by 0.47 eV on average (23% of those formation energies) and up to 1.0. A state with fewer than two unpaired electrons had our DFT code's light search for lower electronic states, and its standard one lowered none of 180 such states. In 139 defects, VASP's r²SCAN levels on the same structures differed by 0.02 eV on average (0.8% of the first layer's HSE06 gap). In 73 cases drawn at random, a wider search from another seed found a passivated form over 0.1 eV lower in r²SCAN for 21, by up to 3.44 eV (74% of its binding energy). In 69 cases, VASP's r²SCAN binding energy on the same structures differed by 0.03 eV on average (0.5%).", "notes": ["The passivated site is the clean stack's own, which was built round this H.", "In each charge the search preferred forms in which the passivant stays as a cap on that atom. One with other bonds can be lower.", "The lone interstitial: In HSE06's charge +1 it brings the new bonds Si106–H284 and C121–H284. In HSE06's charge −1 it brings the new bonds Si76–H284, Si81–H284, Si87–H284 and Si116–H284.", "Bare: At a level outside the gap of 4H-SiC, one of the two charges would in time give its carrier to those bands. It stays at the defect here, since this thin cell's gap is wider or its own atoms hold it.", "With the passivant: Other charges were tried only in r²SCAN, which gave none that HSE06 took up. This cell can't show a shallow level.", "The interstitial H that some binding energies count from isn't at the named place in every charge. In HSE06 its charge −1 lies 7.1 Å into the 4H-SiC."], "conventions": "Edges, levels and orbitals count from each functional's own valence edge of 4H-SiC, where that layer comes nearest to the bare defect, though a lone interstitial inside that layer counts from the edge at its own place. A built-in field makes that edge vary with depth, which moves any energy that changes the charge. A binding energy is what it takes to remove the passivant, and a reaction energy is negative where passivation gives energy off. An energy at an edge or at mid-gap has the Fermi level there in 4H-SiC, and each defect in its lowest held charge. Atoms keep their numbers in the clean stack, added ones follow those, and z runs across the layers. Each near atom is at its periodic image nearest the defect, so a bond may cross the cell's edge. An IAO charge is an atom's charge in our DFT code's intrinsic atomic orbitals.", "band_edges_eV": {"HSE06": {"4H-SiC": {"valence": 0.0, "conduction": 3.13}, "amorphous SiO₂": {"valence": -2.28, "conduction": 5.19}}, "HISS": {"4H-SiC": {"valence": 0.0, "conduction": 3.67}, "amorphous SiO₂": {"valence": -2.63, "conduction": 5.91}}, "TASK": {"4H-SiC": {"valence": 0.0, "conduction": 2.96}, "amorphous SiO₂": {"valence": -2.1, "conduction": 6.39}}, "r²SCAN": {"4H-SiC": {"valence": 0.0, "conduction": 2.6}, "amorphous SiO₂": {"valence": -1.85, "conduction": 4.51}}, "G₀W₀ from HSE06, in the bulk crystal, on HSE06's scale, with no like correction to the defect's levels": {"known_error": "G₀W₀'s edges aren't shown to be better than the hybrids'. It has no vertex terms or vibrations, its gap of Si is 1.41 eV, or 26% over the 1.12 measured at room temperature, and a start from r²SCAN made seven crystals' gaps 6 to 15% narrower.", "4H-SiC": {"valence": -0.68, "conduction": 3.01}}}, "binding_energy_eV": {"against a free H atom": {"with both in charge 0": {"HSE06": 4.32, "HISS": 4.34, "r²SCAN": 4.28}, "at the valence edge": {"HSE06": 4.32, "HISS": 4.34, "r²SCAN": 4.28}, "at mid-gap": {"HSE06": 4.32, "HISS": 4.34, "r²SCAN": 4.28}, "at the conduction edge": {"HSE06": 2.89, "HISS": 2.8, "r²SCAN": 3.0}}, "against interstitial H, as found at one place 4.9 Å into the 4H-SiC": {"at the valence edge, where HSE06 gives that the charge +1": {"HSE06": 2.66, "r²SCAN": 2.95}, "at mid-gap, where HSE06 gives that the charge +1": {"HSE06": 4.23, "r²SCAN": 4.26}, "at the conduction edge, where HSE06 gives that the charge −1": {"HSE06": 1.67, "r²SCAN": 1.85}}}, "reaction_energy_at_mid-gap_eV": {"exchanging atoms with H₂ molecules": {"HSE06": -2.05, "HISS": -2.08, "r²SCAN": -1.94}}, "effect on the gap of 4H-SiC": {"bare, it has a deep level in the gap; with the passivant, it is neutral across the gap": ["HSE06", "HISS", "r²SCAN"]}, "lowest_held_charges_as_the_Fermi_level_rises_through_that_gap": {"bare": {"HSE06": ["0", "−1"], "HISS": ["0", "−1"], "TASK": ["0", "−1"], "r²SCAN": ["0", "−1"]}, "passivated": {"HSE06": ["0"], "HISS": ["0"], "r²SCAN": ["0"]}}, "charge_transition_levels_eV": {"bare": {"+1/0": {"HSE06": -0.21, "HISS": -0.18, "TASK": -0.36}, "0/−1": {"HSE06": 1.71, "HISS": 2.13, "TASK": 1.33, "r²SCAN": 1.33}}, "passivated": "No deep level was found."}, "agreement_of_the_functionals": {"spread_of_the_binding_energy_at_mid-gap": "0.06 eV, or 1% of HSE06's binding energy", "all_give_the_reaction_with_the_elements_one_sign": true, "all_give_one_effect_on_the_gap": true}, "bare_at_mid-gap_in_HSE06": [{"charge": "0", "net_spin_moment_mu_B": 1, "atoms": [{"atom": "C3", "bonds_angstrom": {"Si17": 1.848, "Si20": 1.86, "Si18": 1.882}, "bond_angles_degrees": [111.9, 113.8, 118.6], "iao_charge": -0.81, "iao_charge_in_the_clean_stack": -0.97}], "largest_move_of_a_host_atom_angstrom": {"within 5 Å": 0.13, "beyond": 0.06}, "hirshfeld_spins": {"C3": 0.61}, "hyperfine_couplings_MHz": [{"atom": "C3", "isotope": "C-13", "isotropic": 108.4, "principal_values": [41.5, 41.6, 242.1]}, {"atom": "Si20", "isotope": "Si-29", "isotropic": 36.0, "principal_values": [33.6, 35.9, 38.6]}, {"atom": "Si18", "isotope": "Si-29", "isotropic": 33.4, "principal_values": [31.7, 33.2, 35.5]}, {"atom": "Si17", "isotope": "Si-29", "isotropic": 33.4, "principal_values": [32.3, 32.8, 35.1]}], "localised_orbitals": [{"eV": 2.24, "spin": "down", "filling": 0.0, "share_on_the_near_atoms": 0.88, "largest_shares": {"C3": 0.56}}], "included_correction_for_periodic_images_eV": 0.0}], "passivated_in_HSE06": [{"charge": "0", "net_spin_moment_mu_B": 0, "atoms": [{"atom": "C3", "bonds_angstrom": {"H184": 1.09, "Si17": 1.87, "Si20": 1.876, "Si18": 1.916}, "bond_angles_degrees": [105.3, 107.9, 108.2, 109.6, 111.0, 114.7], "iao_charge": -0.97, "iao_charge_in_the_clean_stack": -0.97}, {"atom": "H184", "bonds_angstrom": {"C3": 1.09}, "iao_charge": 0.2, "iao_charge_in_the_clean_stack": 0.2}], "distances_across_the_defect_angstrom": {"C3–H184": 1.09}, "largest_move_of_a_host_atom_angstrom": {"within 5 Å": 0.0, "beyond": 0.01}, "included_correction_for_periodic_images_eV": 0.0, "near_atoms_angstrom": {"C3": [-0.02, 0.0, 0.54], "H184": [0.02, 0.0, -0.54], "Si20": [1.71, 0.46, 1.1], "Si17": [-0.47, -1.73, 1.1], "Si18": [-1.4, 1.19, 1.14], "O252": [-1.89, -0.21, -1.69], "O270": [-1.07, 2.46, -1.04], "O275": [1.78, 2.04, -1.04], "Si196": [-1.74, 1.37, -2.07], "C8": [2.05, 2.23, 0.37], "Si217": [-2.13, -1.77, -1.34], "C4": [-1.03, 2.88, 0.35], "C13": [-2.2, -2.12, 0.48], "C2": [0.8, -3.0, 0.39], "N7": [2.96, -0.78, 0.66], "O257": [-0.81, -2.51, -1.95], "C35": [1.65, 0.5, 2.97], "C32": [-0.49, -1.73, 2.97], "C33": [-1.35, 1.23, 2.99]}}], "hydrogen's_vibrations_in_r²SCAN": {"charge": "0", "stretches_with_only_that_bond's_atoms_moving_per_cm": [{"bond": "C3–H184", "length_angstrom": 1.091, "with_H": {"harmonic": 3085, "anharmonic_fundamental": 2967}, "with_D": {"harmonic": 2265, "anharmonic_fundamental": 2201}}], "harmonic_modes_of_its_H_with_all_other_atoms_held_per_cm": [915, 978, 2980], "their_zero_point_energy_eV": {"H": 0.302, "D": 0.214}}, "charges_tried_and_not_held_with_the_passivant": {"r²SCAN": {"+2": "a hole lay in the stack's own filled states, wholly or in part"}}, "run_times": ["r²SCAN relaxation in our DFT code, 27 runs (282 to 284 atoms): 42 to 202 s each on 16 vCPUs (AMD EPYC, AMD EPYC 9755, Intel Xeon 6975P-C).", "search of the defect's forms with the learned potential PET-MAD, 4 runs (282 to 284 atoms): 339 to 948 s each on 16 vCPUs (AMD EPYC).", "r²SCAN single point with a search for lower states in our DFT code, 9 runs (282 to 284 atoms): 96 to 349 s each on 16 vCPUs (AMD EPYC, Intel Xeon).", "r²SCAN rough single points on the proposed forms in our DFT code, 9 runs (282 to 284 atoms): 34 to 196 s each on 16 vCPUs (AMD EPYC, Intel Xeon).", "HSE06 relaxation in our DFT code, 7 runs (283 to 284 atoms): 188 to 584 s each on 16 vCPUs (AMD EPYC, Intel Xeon 6975P-C).", "HSE06 single point with a search for lower states in our DFT code, 2 runs (283 to 284 atoms): 33 to 34 s each on one H100.", "HSE06 relaxation in our DFT code, 4 runs (282 to 284 atoms): 13 to 24 s each on one H200.", "HSE06 single point with a search for lower states in our DFT code, 5 runs (282 to 284 atoms): 29 to 41 s each on one H200.", "HISS single point with a search for lower states in our DFT code, 4 runs (282 to 283 atoms): 47 to 64 s each on one H200.", "TASK single point with a search for lower states in our DFT code, 4 runs (282 to 283 atoms): 86 to 270 s each on 16 vCPUs (AMD EPYC).", "relaxations with a learned potential, and not DFT, 7 runs (283 to 284 atoms): 7 to 12 s each on one shared H100.", "HSE06 single point with a search for lower states in our DFT code (283 atoms): 1,058 s on 32 vCPUs (AMD EPYC 9755).", "HISS single point with a search for lower states in our DFT code (283 atoms): 1,236 s on 32 vCPUs (Intel Xeon).", "r²SCAN displacements of hydrogen in our DFT code (283 atoms): 904 s on 16 vCPUs (Intel Xeon).", "HSE06 relaxation in our DFT code (284 atoms): 18 s on one H100."]}